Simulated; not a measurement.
{"formula": "Sr2AuZn2", "space_group": "Amm2", "property": "relaxed structure and formation energy", "method": {"name": "r²SCAN", "program": "dft", "known_error": "On alloys and other crystals with few anions or none in our tests, it missed measured formation enthalpies by 0.05 eV per atom and volumes by 1.5% on average. Its competing phases and elements may have used any of our builds. Put on one zero, their energies agreed within 0.13 meV per atom in nine of ten, but about one magnetic run in fifty ended in another state."}, "notes": ["A learned potential took the relaxation's first steps, and DFT finished it. No distortion of lower symmetry was looked for, except any that an order of spins or orbitals brings, so the crystal may be unstable against one.", "The values with spin–orbit coupling rest on a further run, with no atom moved. All the others leave it out.", "The hull is built from a list of measured and predicted phases of these elements, in the same method. Most of those were relaxed by a learned potential and then loosely by DFT, which in a few left the potential's cell as it was.", "In our tests the cohesive energies of 22 transition metals missed by 0.4 eV per atom on average, and a compound carries its elements' errors in proportion.", "The states at the Fermi level are averaged over about 0.1 eV.", "A label such as Sr1 counts that element's sites, in the structure's order.", "The formation energy is relative to fcc Sr (ferromagnetic in r²SCAN, unlike the real metal; the moments lower that metal by about 8 meV per Sr atom), fcc Au and hcp Zn."], "values": {"formation_energy_eV_per_atom": -0.407, "energy_above_hull_meV_per_atom": 69, "cohesive_energy_eV_per_atom": 2.4, "band_gap_eV": 0.0, "states_at_fermi_level_per_eV_per_atom": 0.68, "unenhanced_sommerfeld_coefficient_mJ_per_K2_per_mol_of_atoms": 1.6, "density_g_per_cm3": 6.25, "volume_Å3_per_atom": 26.72, "magnetic_order": "none", "formation_energy_with_spin_orbit_eV_per_atom": -0.413, "band_gap_with_spin_orbit_eV": 0.0, "states_at_fermi_level_with_spin_orbit_per_eV_per_atom": 0.67, "dimensions_of_bonding": 3, "is_polar": true, "nearest_neighbours_Å": {"Au–Zn": 2.71, "Zn–Zn": 2.77, "Sr–Zn": 3.2, "Sr–Au": 3.22}, "neighbours": {"Sr1": "4 Au at 3.22 Å, 6 Zn (2 at 3.34 and 4 at 3.55 Å) and 1 Sr at 3.61 Å", "Sr2": "8 Zn (4 at 3.20 and 4 at 3.55 Å), 2 Au at 3.31 Å and 1 Sr at 3.61 Å", "Au": "3 Zn (2 at 2.71 and 1 at 2.80 Å) and 6 Sr (4 at 3.22 and 2 at 3.31 Å)", "Zn1": "1 Zn at 2.77 Å, 1 Au at 2.80 Å (Zn–Zn–Au 180°) and 8 Sr at 3.55 Å", "Zn2": "2 Au at 2.71 Å, 1 Zn at 2.77 Å and 6 Sr (4 at 3.20 and 2 at 3.34 Å)"}, "lowest_mixture_of_other_formulas": [{"formula": "SrZn2", "space_group": "Imma", "share_of_atoms": 0.6, "formation_energy_eV_per_atom": -0.246, "structure_is_from": "the Materials Project"}, {"formula": "SrAu", "space_group": "P2_1/m", "share_of_atoms": 0.4, "formation_energy_eV_per_atom": -0.822, "structure_is_from": "the Materials Project"}], "energy_above_that_mixture_meV_per_atom": 69}, "structure": {"cell": {"a": 4.249, "b": 4.402, "c": 14.283}, "sites": [["Sr", "2a", 0, 0, 0], ["Sr", "2a", 0, 0, 0.2527], ["Au", "2b", 0.5, 0, 0.43], ["Zn", "2b", 0.5, 0, 0.6259], ["Zn", "2b", 0.5, 0, 0.8196]], "relaxed_in": "r²SCAN", "before_relaxation": {"source": "a calculated one from the Alexandria database", "space_group": "Amm2", "cell": {"a": 4.225, "b": 4.427, "c": 14.691}, "sites": [["Sr", "2a", 0, 0, 0], ["Sr", "2a", 0, 0, 0.2516], ["Au", "2b", 0.5, 0, 0.4289], ["Zn", "2b", 0.5, 0, 0.625], ["Zn", "2b", 0.5, 0, 0.8196]]}}, "notes_on_the_results": {"notes": ["Another structure of this formula, one from Alexandria in space group C2/m, lies 42 meV per atom below the crystal. That structure has a formation energy of −0.450 eV per atom and 27.5 Å³ per atom, and is listed with 10 atoms in its primitive cell. On its own mesh of k-points, that structure's gap is zero in r²SCAN.", "No lower state came from starting with parallel spins."]}, "run_times": {"relaxation_and_ground_state": ["The learned potential PET-MAD, first guess at the structure, which DFT may not use (5 atoms): 12 s on 4 vCPUs (AMD EPYC).", "r²SCAN single point, 5 runs (5 atoms): from 9 s (280 k-points, light settings) to 23 s (672 k-points) on 4 vCPUs (AMD EPYC), summing to 75 s.", "r²SCAN relaxation (5 atoms, 280 k-points, 5 steps): 19 s on 4 vCPUs (AMD EPYC).", "r²SCAN single point with band energies (5 atoms, 336 k-points, bands at 286 k-points): 16 s on 4 vCPUs (AMD EPYC).", "r²SCAN single point with density of states (5 atoms, 189 k-points, 1,512-point k-mesh for the density of states): 16 s on 4 vCPUs (AMD EPYC).", "r²SCAN+SOC single point with density of states (5 atoms, 189 k-points, 1,512-point k-mesh for the density of states): 21 s on 16 vCPUs (AMD EPYC).", "Together these used 15 vCPU-minutes."]}}